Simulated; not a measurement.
{"formula": "Cs3AcU2Se6", "space_group": "C2/m", "property": "relaxed structure and formation energy", "method": {"name": "r²SCAN+rVV10", "program": "dft", "known_error": "On compounds of Pa to Cm in our tests, with or without rVV10, it missed over 50 measured formation enthalpies by 0.07 to 0.08 eV per atom and 147 volumes by 2.2% on average."}, "notes": ["A learned potential took the relaxation's first steps, and DFT finished it. No distortion of lower symmetry was looked for, except any that an order of spins or orbitals brings, so the crystal may be unstable against one.", "The hull is built from a list of measured and predicted phases of these elements, in the same method. Most of those were relaxed by a learned potential and then loosely by DFT, which in a few left the potential's cell as it was.", "In our tests the cohesive energies of Th to Cm missed by up to 1 eV per atom.", "A label such as Cs1 counts that element's sites, in the structure's order.", "The formation energy is relative to bcc Cs, fcc Ac, α-U and trigonal Se.", "Our list of phases has no other structure of this formula, so none was compared.", "A partly filled 5f shell has several states in r²SCAN, and a calculation can end in one that is up to 0.1 eV per atom above the lowest, with another gap and another ranking of the magnetic orders.", "The moments on uranium are the spins alone, without the orbital moment, which opposes the spin and is usually as large or larger. The real moments on uranium, and their order, may be quite different, or they may vanish.", "Actinium and uranium have no stable isotopes, so this crystal is radioactive.", "r²SCAN+rVV10 can choose the wrong magnetic order, or give one to a crystal that really has none."], "structure": {"cell": {"a": 7.678, "b": 13.322, "c": 8.723, "beta": 107.15}, "sites": [["Cs", "2a", 0, 0, 0], ["Cs", "4g", 0, 0.3362, 0], ["Ac", "2d", 0, 0.5, 0.5], ["U", "4h", 0, 0.1668, 0.5], ["Se", "4i", 0.2179, 0, 0.6923], ["Se", "8j", 0.2378, 0.327, 0.694]], "relaxed_in": "r²SCAN+rVV10", "before_relaxation": {"source": "a calculated one from the Alexandria database", "space_group": "C2/m", "cell": {"a": 7.636, "b": 13.223, "c": 8.81, "beta": 106.81}, "sites": [["Cs", "2a", 0, 0, 0], ["Cs", "4g", 0, 0.3364, 0], ["Ac", "2d", 0, 0.5, 0.5], ["U", "4h", 0, 0.167, 0.5], ["Se", "4i", 0.2118, 0, 0.6893], ["Se", "8j", 0.2394, 0.3244, 0.6906]]}}, "values": {"formation_energy_eV_per_atom": -1.777, "energy_above_hull_meV_per_atom": 7, "cohesive_energy_eV_per_atom": 4.64, "band_gap_eV": 0.2, "gap_is_direct": false, "least_direct_gap_eV": 0.23, "density_g_per_cm3": 6.14, "volume_Å3_per_atom": 35.52, "magnetic_order": "ferromagnetic", "kind_of_order_is_decided_in_this_method": true, "net_moment_μB_per_formula_unit": 6.0, "dimensions_of_bonding": 3, "is_polar": false, "nearest_neighbours_Å": {"U–Se": 2.98, "Ac–Se": 3.11, "Cs–Se": 3.56}, "neighbours": {"Cs1": "6 Se (2 at 3.56 and 4 at 3.65 Å) [CsSe₆ octahedron, angles 74 to 106°]", "Cs2": "6 Se (2 at 3.57, 2 at 3.64 and 2 at 3.65 Å) [CsSe₆ octahedron, angles 74 to 106°]", "Ac": "6 Se at 3.11 Å [AcSe₆ octahedron, angles 84 to 96°]", "U": "6 Se (2 at 2.98 and 4 at 2.99 Å) [USe₆ octahedron, angles 84 to 94°]", "Se1": "2 U at 2.98 Å, 1 Ac at 3.11 Å and 3 Cs (1 at 3.56 and 2 at 3.64 Å)", "Se2": "2 U at 2.99 Å, 1 Ac at 3.11 Å and 3 Cs (1 at 3.57 and 2 at 3.65 Å)"}, "lowest_mixture_of_other_formulas": [{"formula": "CsUSe2", "space_group": "P6_3/mmc", "share_of_atoms": 0.667, "formation_energy_eV_per_atom": -1.624, "structure_is_from": "Alexandria"}, {"formula": "CsAcSe2", "space_group": "R-3m", "share_of_atoms": 0.333, "formation_energy_eV_per_atom": -2.103, "structure_is_from": "Alexandria"}], "energy_above_that_mixture_meV_per_atom": 7}, "notes_on_the_results": {"notes": ["Through its 6 Se, Ac shares edges with 6 U. Through its 6 Se, U shares edges with 3 Ac and 3 U. That count leaves out Cs.", "The band gap is indirect, from a point near k = (0.28, 0.96, −0.54) to the zone-boundary point k = (0, 1, 0). Both edges of the gap belong to the majority spin. The least direct gap within one spin lies at the zone-boundary point k = (0, 1, 0). r²SCAN puts the filled 5f levels of uranium too high and the empty ones too low, so the real gap may be much wider than r²SCAN's. Here k is in the reciprocal axes of the conventional cell.", "Its bands and formation energy have no values with spin–orbit coupling, since the further runs for that didn't find the crystal's gap again, even without the coupling. In r²SCAN+rVV10 their gaps are none with it and 0.07 eV without it, on their own k-mesh."]}, "run_times": {"relaxation_and_ground_state": ["The learned potential PET-OMat, first guess at the structure, which DFT may not use (12 atoms): 11 s on 4 vCPUs (AMD EPYC).", "r²SCAN+rVV10 single point, 4 runs (12 atoms): from 42 s (30 k-points, light settings) to 16 min (3×3×3 k-mesh, spin-polarised) on 4 vCPUs (Intel Xeon), summing to 26 min.", "r²SCAN+rVV10 single point, 15 runs (spin-polarised): from 36 s (24 atoms, 15 k-points, light settings) to 21 min (48 atoms, 12 k-points, light settings) on 16 vCPUs (Intel Xeon), summing to 76 min.", "r²SCAN+rVV10 relaxation, with its SCF unconverged, 3 runs (12 atoms, spin-polarised): from 2.2 min (48 k-points) to 5.7 min (100 k-points) on 16 vCPUs (Intel Xeon), summing to 11 min.", "r²SCAN+rVV10 relaxation, 5 runs (12 atoms, spin-polarised): from 5.6 min (100 k-points, 2 steps) to 15 min (48 k-points, 6 steps) on 16 vCPUs, summing to 48 min.", "r²SCAN+rVV10 relaxation, 2 runs (12 atoms, 100 k-points, spin-polarised, 2 steps): 5.1 to 6.2 min each on 32 vCPUs.", "r²SCAN+rVV10 single point with band energies, 4 runs (12 atoms, spin-polarised): from 2.5 min (30 k-points, bands at 14 k-points) to 10 min (100 k-points, bands at 17 k-points) on 16 vCPUs, summing to 33 min.", "r²SCAN+rVV10+SOC single point with band energies (12 atoms, 30 k-points, bands at 14 k-points): 9.3 min on 16 vCPUs (Intel Xeon).", "Together these used 55 vCPU-hours."]}}